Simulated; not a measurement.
{"formula": "CaMn6GaGe5", "space_group": "P-6m2", "property": "electric field gradients and quadrupole couplings", "method": {"name": "r²SCAN", "program": "dft", "known_error": "In our tests on 74 crystals, none a known magnet or with a U, 83 quadrupole couplings lay typically 10% from the measured ones, but small ones can be far off, and in four salts with nearly degenerate d orbitals Fe's Mössbauer splittings were mostly 1.6 to 3 times too large."}, "notes": ["The gradients are for atoms at rest. Vzz is the tensor's principal value of largest size. A coupling is the size of eQVzz/h, for the isotope's tabulated quadrupole moment Q (Stone, IAEA, INDC(NDS)-0833, 2021). A site's number counts its element's sites in the structure's order.", "The remaining notes are on the crystal's structure and ground state.", "r²SCAN can give a metal moments that are too large, or that the real one lacks, and can choose the wrong order.", "r²SCAN's large moments on Mn made several metals' volumes over 5% too large in our tests."], "caution": "The crystal's structure or ground state is in some doubt; see the notes after the results.", "structure": {"cell": {"a": 5.363, "c": 8.212}, "sites": [["Ca", "1a", 0, 0, 0], ["Mn", "6n", 0.5014, 0.4986, 0.2501], ["Ga", "1d", "1/3", "2/3", 0.5], ["Ge", "1c", "1/3", "2/3", 0], ["Ge", "1e", "2/3", "1/3", 0], ["Ge", "1f", "2/3", "1/3", 0.5], ["Ge", "2g", 0, 0, 0.3476]], "relaxed_in": "r²SCAN", "starting_structure": "a calculated one, made by putting other elements into a structure from the Materials Project or the Crystallography Open Database and relaxing it with the learned potential PET-OMat"}, "values": {"sites": {"Ca": {"Vzz_1e21_V_per_m2": 0.24, "asymmetry": 0.32, "isotope": "43Ca", "quadrupole_coupling_size_MHz": 0.24, "highest_NQR_line_MHz": 0.051}, "Mn": {"Vzz_1e21_V_per_m2": -5.37, "asymmetry": 0.27, "isotope": "55Mn", "quadrupole_coupling_size_MHz": 42.8, "highest_NQR_line_MHz": 12.7}, "Ga": {"Vzz_1e21_V_per_m2": -13.9, "asymmetry": 0.16, "Vzz_axis": "along c", "isotope": "69Ga", "quadrupole_coupling_size_MHz": 57.6, "highest_NQR_line_MHz": 28.9}, "Ge1": {"Vzz_1e21_V_per_m2": -9.84, "asymmetry": 0.59, "isotope": "73Ge", "quadrupole_coupling_size_MHz": 46.6, "highest_NQR_line_MHz": 7.54}, "Ge2": {"Vzz_1e21_V_per_m2": -11.3, "asymmetry": 0.36, "isotope": "73Ge", "quadrupole_coupling_size_MHz": 53.5, "highest_NQR_line_MHz": 8.83}, "Ge3": {"Vzz_1e21_V_per_m2": -12.6, "asymmetry": 0.28, "isotope": "73Ge", "quadrupole_coupling_size_MHz": 59.6, "highest_NQR_line_MHz": 9.87}, "Ge4": {"Vzz_1e21_V_per_m2": -4.85, "asymmetry": 0.76, "isotope": "73Ge", "quadrupole_coupling_size_MHz": 23.0, "highest_NQR_line_MHz": 3.65}}}, "ground_state": {"method": "r²SCAN", "program": "dft", "energy_above_hull_meV_per_atom": 69, "magnetic_order": "antiferromagnetic"}, "notes_on_the_results": {"notes": ["By Löwdin's projections, Ga's p orbital along the axis of Vzz holds 1.03 electrons, and the two across it 0.68 each on average. These counts move charge from anions to cations, so they compare only between sites with like neighbours, and to about 0.03 electron. In our tests such counts followed large changes of a gradient, but not always those of about 10%.", "At Ca, Mn, Ge1, Ge2, Ge3 and Ge4, a coarser mesh of k-points may change the gradient by up to a quarter, or by 0.04 × 10²¹ V/m² where it is small.", "The gradients are those of the magnetic state, whose order, uneven filling of the orbitals or slight distortion can give a site a gradient or an asymmetry that the structure's symmetry forbids. Where it makes a site's atoms differ, the largest is given. Vzz runs from −5.37 to −4.14 at Mn. An NQR line leaves out the hyperfine field of that order, which would split it.", "The remaining notes are on the crystal's structure and ground state.", "A non-collinear magnetic order, of which none was calculated, is likely to be lower.", "In its magnetic order, a distortion shifts atoms by up to 0.10 Å, which is averaged out in the structure that is given."]}, "run_times": {"this_property": ["r²SCAN single point with electric field gradients, 2 runs (26 atoms, spin-polarised): 67 s (144 k-points) and 2.0 min (240 k-points) on 16 vCPUs (AMD EPYC).", "r²SCAN single point (26 atoms, 224 k-points, spin-polarised): 2.3 min on 16 vCPUs (AMD EPYC).", "Together these used 87 vCPU-minutes."]}}